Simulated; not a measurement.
{"material": "amorphous SiO₂/largely crystalline HfO₂ with an oxide layer of Rb, at 10.9×10¹⁴ cations/cm²", "family": "thinner and thicker dipole layers between amorphous silica and largely crystalline hafnia", "design": {"dopant": "Rb", "codopant": null, "share": 50, "cations": 12}, "added_cations_1e14_per_cm2": {"Rb": 10.88}, "method": "Learned potentials made this structure. NEP89 quenched the two films, and PET-MAD relaxed them, and then, with every mass set to 25 u, melted the middle of the stack at 5000 K, held it at 3200 K for 4.5 ps, cooled it to 1400 K in 9 ps and then to 100 K, and relaxed it. r²SCAN at 500 eV (PAW, Γ point, dipole correction) then relaxed it for up to 12 steps, towards 0.12 eV/Å. Atoms tagged 0 stayed where the potentials put them, and those tagged 2 moved as one body. The undoped stacks' and crystalline oxides' values were calculated beforehand in the DFT code, with the same PAW files. A threshold shift is the vacuum step of a blank, which is the same stack with a layer of HfO₂, less this stack's. The blank's layer has as many cations as this one. What HSE06 adds to the blank is taken from a blank with eight. No cell was tested for whether bonds still join the silica to the hafnia.", "check_against_measurements": "At this dose the method failed its check. With La, Al and Y, mean shifts from the blank were 0.37 V off, where predicting no shift gives 0.29, though the three came out in the measured order. From the stack with no layer, which wasn't the check's zero, they were 0.20 V off. The measured values were interpolated or scaled from other doses, and the other elements and quantities are unchecked at this one. No measured shift was compared for Rb.", "limits": "There is no silicon channel, gate metal or fixed charge, and the layer was put at the interface by hand. The potentials have no explicit long-range electrostatics. PET-MAD's energies favour large dipoles more than r²SCAN's do, so it probably exaggerates differences between layers. The slab's free faces can set its gap. The melt's height is fixed by an assumed volume for each oxide, which the added thickness mostly repeats.", "note": "This is one small glass. Its step scatters from glass to glass by 0.6 to 1.2 V, depending on the layer, so only the mean of many is a prediction. A state's shares are as the DFT code divides it among the atoms, and another division would give other shares.", "zero_of_the_shifts": "The blank only adds HfO₂ to HfO₂, which should shift nothing, yet its vacuum step lies 0.41 ± 0.05 V from that of the stack with no layer, for an unknown cause. So the zero of these shifts is unsure by about that much, and those from the blank were mostly more negative than the measured ones.", "threshold_shift_of_all_cells_V": {"mean": -2.973, "standard_error": 0.124, "cells": 98, "mean_from_the_stack_with_no_layer": -2.576}, "r2SCAN": {"vacuum_step_hafnia_less_silica_eV": 1.709, "slab_gap_eV": 2.169, "highest_filled_state_shares": {"O": 0.93, "Si": 0.0, "Hf": 0.04, "Rb": 0.03}, "lowest_empty_state_shares": {"O": 0.68, "Si": 0.27, "Hf": 0.0, "Rb": 0.05}, "threshold_shift_V": -3.593, "largest_force_left_eV_per_angstrom": 0.151, "dopants": {"Rb": {"effective_coordination_number": 4.57, "oxygen_bond_angstrom": 2.875, "share_of_its_oxygens_on_Si": 0.52, "share_of_its_oxygens_on_Hf": 0.48}}, "Si_O_Si_bridges": 45, "oxygens_on_one_Si": 6, "O_O_bonds": 0}, "structure_from_the_learned_potentials": {"cell_angstrom": [10.5, 10.5, 31.0], "elements": "O O O Si O O O Si Si Si O O O O Si O O O O O O O O O O Si Si O O O Si Si O Si O O Si O O O Si Si Si O Si O O Si O O O O O O O O Si O Si O O Si Si O Si O Si Si O Si O O O Hf O O Hf O O Hf O O O Hf O O Hf Hf Hf O O Hf Hf O O O Hf Hf O O O O O O O Hf O Hf Hf Hf O O O O O O O Hf O O Hf O O Hf O Hf O O O Hf Hf O Hf O O O O O O O O Hf Hf O O Rb Rb Rb Rb Rb O Rb Rb O Rb Rb O Rb Rb O Rb O", "tags": "100111011010110110000010100110101110001000001010011100100010110000110111221221111112122221112211212222122111121212221111221121111111212112222121111111111111111111", "positions_angstrom": [[4.658, 0.098, 10.887], [8.244, 7.063, 5.159], [1.873, 1.411, 6.978], [2.19, 4.405, 10.499], [1.551, 3.9, 11.915], [2.154, 6.003, 10.155], [1.326, 9.439, 7.247], [6.709, 4.8, 10.66], [10.399, 2.978, 9.453], [7.905, 9.722, 8.455], [6.584, 3.99, 14.118], [9.821, 8.393, 6.437], [6.213, 8.551, 11.958], [0.686, 1.907, 13.412], [4.308, 3.884, 6.368], [3.762, 9.017, 14.618], [6.027, 3.45, 9.96], [9.495, 9.501, 8.784], [7.973, 9.884, 5.244], [5.726, 4.216, 5.644], [7.394, 2.097, 5.512], [3.8, 10.243, 7.473], [8.95, 1.145, 14.543], [7.485, 3.846, 7.561], [7.357, 5.705, 9.446], [7.238, 3.66, 5.948], [0.405, 1.994, 6.728], [1.415, 3.525, 9.392], [7.761, 4.378, 11.771], [1.698, 5.361, 7.714], [5.148, 7.29, 11.574], [2.68, 9.256, 8.095], [3.709, 3.924, 10.533], [2.994, 10.416, 11.024], [10.317, 2.157, 10.863], [7.784, 0.582, 7.574], [1.443, 4.853, 6.184], [3.001, 4.612, 5.673], [8.291, 6.151, 13.777], [8.394, 4.509, 5.169], [8.338, 4.94, 8.419], [3.43, 1.327, 7.368], [1.965, 6.646, 8.654], [0.536, 7.417, 8.71], [5.68, 9.369, 10.607], [4.382, 4.26, 7.972], [9.383, 4.219, 9.433], [0.031, 8.687, 7.84], [7.431, 8.528, 7.416], [2.418, 9.789, 9.622], [2.675, 9.407, 12.203], [4.815, 8.055, 10.132], [0.649, 3.451, 6.091], [0.347, 5.81, 5.38], [6.972, 9.856, 9.764], [4.195, 2.248, 6.28], [9.213, 5.822, 5.696], [9.158, 5.789, 7.322], [7.896, 4.637, 13.491], [9.852, 1.128, 5.848], [4.012, 7.172, 12.678], [1.086, 2.282, 11.932], [8.248, 0.815, 6.02], [3.086, 7.684, 8.035], [8.273, 8.459, 6.001], [10.147, 2.132, 8.123], [2.993, 8.295, 13.44], [4.532, 3.31, 9.285], [3.798, 1.894, 8.84], [9.931, 2.4, 14.498], [2.31, 1.359, 11.372], [5.627, 5.785, 11.349], [9.147, 1.019, 23.565], [5.223, 9.855, 24.266], [7.694, 2.577, 21.464], [3.949, 2.713, 25.463], [5.422, 6.176, 23.953], [10.291, 10.33, 21.532], [8.146, 1.079, 19.433], [4.28, 4.387, 21.407], [1.876, 6.182, 22.236], [2.335, 6.245, 17.158], [6.356, 3.081, 18.116], [2.843, 7.738, 25.21], [9.195, 8.583, 18.966], [1.055, 4.389, 23.77], [5.316, 2.643, 23.923], [7.776, 0.976, 25.101], [0.385, 6.385, 23.753], [0.991, 8.147, 20.671], [0.405, 5.877, 19.45], [9.516, 1.697, 20.904], [2.602, 4.392, 25.073], [3.404, 9.693, 25.658], [8.901, 3.873, 23.324], [7.18, 6.754, 22.926], [10.484, 2.587, 24.03], [4.239, 0.45, 21.261], [6.022, 8.124, 24.755], [6.871, 5.963, 25.45], [3.809, 4.296, 23.427], [6.337, 4.361, 23.546], [0.485, 2.68, 21.982], [8.737, 9.497, 25.063], [1.148, 8.334, 24.3], [1.687, 7.232, 18.653], [3.047, 0.762, 19.707], [7.419, 9.637, 18.991], [0.766, 4.62, 21.04], [7.998, 7.598, 24.625], [0.35, 1.348, 19.452], [9.145, 2.646, 25.583], [7.065, 9.872, 17.134], [1.472, 2.722, 25.635], [1.573, 6.147, 25.514], [1.127, 0.73, 24.095], [2.609, 9.752, 21.676], [9.438, 7.69, 20.754], [9.461, 3.828, 20.287], [4.783, 6.344, 21.811], [10.234, 9.826, 23.502], [3.876, 7.766, 23.552], [9.503, 7.962, 23.07], [6.482, 2.278, 19.837], [6.16, 0.033, 25.841], [8.033, 4.622, 21.555], [9.859, 5.794, 21.969], [6.095, 4.37, 20.525], [5.684, 0.408, 19.839], [2.929, 7.752, 21.618], [6.329, 7.705, 21.123], [5.215, 9.262, 22.046], [7.909, 4.289, 24.948], [1.497, 9.221, 18.204], [6.44, 0.914, 23.536], [6.052, 8.141, 19.245], [7.889, 6.362, 20.394], [6.67, 2.728, 25.431], [9.301, 6.022, 24.961], [3.826, 0.916, 23.587], [4.028, 6.004, 25.472], [1.354, 10.201, 19.982], [2.702, 1.112, 25.234], [2.679, 4.233, 20.335], [3.356, 7.351, 19.733], [4.228, 9.571, 17.498], [7.655, 1.557, 12.099], [10.114, 7.011, 11.806], [0.474, 5.673, 15.195], [3.997, 4.604, 13.785], [1.601, 7.575, 13.687], [1.084, 9.958, 15.049], [5.03, 5.735, 18.067], [7.866, 8.944, 21.16], [2.075, 2.993, 17.934], [6.479, 1.763, 15.819], [4.84, 2.401, 21.659], [9.612, 0.622, 17.206], [6.806, 8.313, 14.883], [9.252, 3.686, 13.72], [8.664, 4.868, 17.901], [0.168, 2.853, 15.833]]}, "structure_after_r2SCAN": {"cell_angstrom": [10.5, 10.5, 31.0], "elements": "O O O Si O O O Si Si Si O O O O Si O O O O O O O O O O Si Si O O O Si Si O Si O O Si O O O Si Si Si O Si O O Si O O O O O O O O Si O Si O O Si Si O Si O Si Si O Si O O O Hf O O Hf O O Hf O O O Hf O O Hf Hf Hf O O Hf Hf O O O Hf Hf O O O O O O O Hf O Hf Hf Hf O O O O O O O Hf O O Hf O O Hf O Hf O O O Hf Hf O Hf O O O O O O O O Hf Hf O O Rb Rb Rb Rb Rb O Rb Rb O Rb Rb O Rb Rb O Rb O", "tags": "100111011010110110000010100110101110001000001010011100100010110000110111221221111112122221112211212222122111121212221111221121111111212112222121111111111111111111", "positions_angstrom": [[4.614, 0.016, 10.896], [8.244, 7.063, 5.159], [1.873, 1.411, 6.978], [2.154, 4.384, 10.528], [1.513, 3.819, 11.918], [2.139, 5.975, 10.142], [1.326, 9.439, 7.247], [6.704, 4.752, 10.672], [10.393, 2.963, 9.467], [7.905, 9.722, 8.455], [6.357, 3.575, 13.878], [9.821, 8.393, 6.437], [6.16, 8.476, 11.961], [0.598, 1.775, 13.403], [4.308, 3.884, 6.368], [3.428, 8.756, 14.645], [6.01, 3.424, 9.942], [9.495, 9.501, 8.784], [7.973, 9.884, 5.244], [5.726, 4.216, 5.644], [7.394, 2.097, 5.512], [3.8, 10.243, 7.473], [8.853, 0.748, 14.433], [7.485, 3.846, 7.561], [7.351, 5.677, 9.452], [7.238, 3.66, 5.948], [0.405, 1.994, 6.728], [1.405, 3.519, 9.387], [7.772, 4.32, 11.754], [1.698, 5.361, 7.714], [5.085, 7.221, 11.573], [2.68, 9.256, 8.095], [3.683, 3.923, 10.533], [2.946, 10.343, 11.05], [10.295, 2.11, 10.839], [7.784, 0.582, 7.574], [1.443, 4.853, 6.184], [3.001, 4.612, 5.673], [8.018, 5.807, 14.002], [8.394, 4.509, 5.169], [8.338, 4.94, 8.419], [3.43, 1.327, 7.368], [1.965, 6.646, 8.654], [0.536, 7.417, 8.71], [5.646, 9.297, 10.609], [4.382, 4.26, 7.972], [9.392, 4.22, 9.414], [0.031, 8.687, 7.84], [7.431, 8.528, 7.416], [2.393, 9.79, 9.603], [2.593, 9.272, 12.15], [4.795, 7.984, 10.111], [0.649, 3.451, 6.091], [0.347, 5.81, 5.38], [6.941, 9.789, 9.748], [4.195, 2.248, 6.28], [9.213, 5.822, 5.696], [9.158, 5.789, 7.322], [7.718, 4.324, 13.513], [9.852, 1.128, 5.848], [3.921, 7.073, 12.63], [1.027, 2.194, 11.957], [8.248, 0.815, 6.02], [3.086, 7.684, 8.035], [8.273, 8.459, 6.001], [10.147, 2.132, 8.123], [2.77, 8.112, 13.367], [4.513, 3.312, 9.298], [3.798, 1.894, 8.84], [9.776, 2.044, 14.491], [2.275, 1.29, 11.389], [5.626, 5.739, 11.346], [8.137, 0.927, 23.756], [4.214, 9.763, 24.457], [6.716, 2.488, 21.627], [2.94, 2.621, 25.654], [4.413, 6.084, 24.144], [9.241, 10.183, 21.698], [7.161, 1.099, 19.482], [3.325, 4.298, 21.621], [0.891, 6.092, 22.424], [1.469, 6.598, 17.166], [5.094, 2.977, 18.266], [1.833, 7.646, 25.401], [8.234, 8.546, 19.198], [0.045, 4.297, 23.961], [4.307, 2.55, 24.114], [6.767, 0.884, 25.292], [-0.624, 6.293, 23.944], [-0.0, 8.011, 20.82], [-0.36, 5.612, 19.493], [8.516, 1.621, 21.049], [1.593, 4.3, 25.264], [2.394, 9.601, 25.849], [7.904, 3.816, 23.51], [6.173, 6.674, 23.102], [9.475, 2.495, 24.221], [3.245, 0.353, 21.473], [5.013, 8.032, 24.946], [5.862, 5.871, 25.642], [2.8, 4.204, 23.619], [5.328, 4.269, 23.737], [-0.532, 2.579, 22.149], [7.727, 9.405, 25.255], [0.139, 8.241, 24.491], [0.76, 7.17, 18.855], [2.074, 0.619, 19.91], [6.487, 9.609, 19.171], [-0.192, 4.528, 21.206], [6.988, 7.505, 24.816], [-0.625, 1.232, 19.627], [8.136, 2.554, 25.774], [6.228, 9.808, 17.277], [0.462, 2.63, 25.826], [0.564, 6.055, 25.705], [0.117, 0.638, 24.286], [1.584, 9.657, 21.899], [8.428, 7.702, 21.03], [8.472, 3.766, 20.457], [3.796, 6.265, 21.99], [9.225, 9.734, 23.693], [2.867, 7.674, 23.743], [8.491, 7.878, 23.256], [5.466, 2.212, 20.0], [5.151, -0.059, 26.032], [7.06, 4.547, 21.743], [8.898, 5.735, 22.098], [5.142, 4.303, 20.709], [4.73, 0.325, 20.058], [1.957, 7.66, 21.832], [5.324, 7.622, 21.271], [4.159, 9.129, 22.189], [6.899, 4.197, 25.14], [0.518, 9.152, 18.417], [5.43, 0.822, 23.728], [5.131, 8.079, 19.377], [6.928, 6.334, 20.594], [5.661, 2.636, 25.622], [8.292, 5.93, 25.152], [2.817, 0.824, 23.778], [3.018, 5.912, 25.663], [0.358, 10.093, 20.207], [1.693, 1.02, 25.425], [1.744, 4.106, 20.563], [2.418, 7.289, 19.929], [3.363, 9.491, 17.787], [7.351, 1.365, 12.288], [9.714, 6.857, 12.0], [0.178, 5.289, 15.232], [3.862, 4.53, 13.887], [1.428, 7.276, 13.478], [0.727, 9.058, 15.59], [4.052, 5.659, 18.312], [6.818, 8.918, 21.359], [1.34, 2.716, 18.242], [6.071, 1.76, 16.12], [3.863, 2.308, 21.834], [8.939, 0.353, 17.282], [6.219, 8.25, 15.098], [9.032, 3.33, 13.717], [7.76, 5.086, 18.202], [-0.098, 2.5, 15.868]]}, "run_times": ["melt and quench of 2 cells with the learned potential PET-MAD, 64 runs (162 atoms): 3,650 to 7,437 s each on 4 vCPUs (AMD EPYC).", "r²SCAN relaxation, 106 runs (162 atoms): 187 to 972 s each on 16 vCPUs (AMD EPYC, Intel Xeon).", "HSE06 single point, 4 runs (162 atoms): 448 to 1,031 s each on 16 vCPUs (AMD EPYC, Intel Xeon).", "r²SCAN relaxation (162 atoms): 435 s on 16 vCPUs (AMD EPYC)."]}